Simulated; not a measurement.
{"formula": "Cu5Sc5O13", "space_group": "P1", "property": "electronic permittivity and Born charges", "method": {"name": "HSE06 perturbation theory, with the ions held, on the structure from r²SCAN, in its magnetic order", "program": "dft", "known_error": "In our tests of HSE06 on 15 magnetic insulators, beside four in which it gave no value or didn't finish, the electronic permittivity was typically 6% from the measured one, and no crystal's mean error was much over 10%, except in two compounds of Eu, whose values were 20 and 51% too high."}, "notes": ["The indices and the reflectance, at normal incidence, hold well below the gap and above the vibrations, and the polarisability is by Clausius and Mossotti's relation. A single permittivity is a mean over directions, and the single index and the reflectance follow from the mean electronic permittivity. The principal indices are listed lowest first, and the birefringence is their spread.", "Tensors have x along a and y in the plane of a and b, and a Born tensor is that of the atom at its site's listed position, with a row for each direction of the field. An element's sites are numbered in the structure's order.", "The structure's stability wasn't tested in HSE06.", "The remaining notes are on the crystal's structure and ground state.", "r²SCAN can choose the wrong magnetic order, or give one to a crystal that really has none."], "caution": "Some of these results are doubtful; see the notes after them.", "structure": {"cell": {"a": 5.748, "b": 5.948, "c": 8.702, "alpha": 71.32, "beta": 70.71, "gamma": 81.2}, "sites": [["Cu", "1a", 0, 0, 0], ["Cu", "1a", 0.16, 1.0007, 0.6283], ["Cu", "1a", 0.3537, 0.0085, 0.2411], ["Cu", "1a", 0.5577, 1, 0.8449], ["Cu", "1a", 0.7501, 0.0157, 0.4428], ["Sc", "1a", 0.0619, 0.5141, 0.3305], ["Sc", "1a", 0.2613, 0.4582, 0.9442], ["Sc", "1a", 0.4607, 0.5545, 0.524], ["Sc", "1a", 0.6643, 0.5118, 0.1282], ["Sc", "1a", 0.8616, 0.4602, 0.7379], ["O", "1a", 0.1625, 0.67, 0.7115], ["O", "1a", 0.1643, 0.3328, 0.5536], ["O", "1a", 0.2903, 0.0557, 0.0381], ["O", "1a", 0.3415, 0.3321, 0.1846], ["O", "1a", 0.3866, 0.6872, 0.2847], ["O", "1a", 0.4232, 0.9568, 0.446], ["O", "1a", 0.5272, 0.3358, 0.7482], ["O", "1a", 0.5726, 0.6648, 0.8963], ["O", "1a", 0.7424, 0.3426, 0.3713], ["O", "1a", 0.813, 0.6899, 0.4996], ["O", "1a", 0.8956, 0.0486, 0.8035], ["O", "1a", 0.9147, 0.3235, 0.979], ["O", "1a", 0.9911, 0.6703, 0.0928]], "relaxed_in": "r²SCAN", "starting_structure": "a calculated one from the Materials Project"}, "values": {"electronic_permittivity": 6.62, "refractive_index": 2.57, "principal_refractive_indices": [2.28, 2.39, 2.99], "birefringence": 0.71, "reflectance_below_the_gap": 0.194, "electronic_polarisability_Å3_per_formula_unit": 41.3, "electronic_permittivity_tensor": [[5.72, 0.07, 0.17], [0.07, 5.89, 1.45], [0.17, 1.45, 8.24]], "born_charges_e": [{"site": "Cu1", "mean": 2.17, "tensor": [[2.02, 0.23, 0.56], [0.61, 2.5, -0.01], [1.65, -0.13, 2.0]]}, {"site": "Cu2", "mean": 1.81, "tensor": [[1.13, -0.41, -0.68], [-0.23, 3.01, -0.13], [-0.48, 0.8, 1.29]]}, {"site": "Cu3", "mean": 1.96, "tensor": [[0.74, 0.24, 0.42], [-0.15, 2.57, -0.05], [0.18, 0.41, 2.56]]}, {"site": "Cu4", "mean": 2.23, "tensor": [[1.79, -0.17, -0.44], [-0.77, 2.64, 0.03], [-1.94, 0.02, 2.26]]}, {"site": "Cu5", "mean": 1.36, "tensor": [[0.48, -0.03, -0.02], [-0.6, 2.63, -0.53], [-1.23, -0.35, 0.96]]}, {"site": "Sc1", "mean": 3.53, "tensor": [[5.02, -0.07, -0.84], [0.54, 3.25, -0.7], [1.55, 0.18, 2.31]]}, {"site": "Sc2", "mean": 4.26, "tensor": [[3.96, -0.13, 0.18], [0.16, 3.36, 0.37], [0.84, -0.13, 5.45]]}, {"site": "Sc3", "mean": 3.19, "tensor": [[3.43, -0.05, 0.27], [0.14, 4.16, -0.41], [0.34, 0.66, 1.99]]}, {"site": "Sc4", "mean": 4.23, "tensor": [[3.86, 0.15, -0.46], [-0.88, 3.41, 0.81], [-2.07, 1.02, 5.42]]}, {"site": "Sc5", "mean": 3.9, "tensor": [[3.75, -0.19, 0.77], [0.01, 4.05, 0.43], [-0.56, 0.85, 3.91]]}, {"site": "O1", "mean": -1.98, "tensor": [[-1.83, 0.02, -0.3], [-0.43, -2.23, 0.27], [-0.71, 1.63, -1.87]]}, {"site": "O2", "mean": -1.94, "tensor": [[-1.85, -0.16, -0.22], [-0.41, -3.51, 0.92], [-0.63, -1.44, -0.47]]}, {"site": "O3", "mean": -3.28, "tensor": [[-2.54, -0.01, -0.47], [-0.42, -1.95, -1.47], [-1.19, -0.98, -5.37]]}, {"site": "O4", "mean": -2.25, "tensor": [[-2.2, 0.56, 0.09], [-0.22, -1.46, -0.38], [-0.26, 2.45, -3.09]]}, {"site": "O5", "mean": -2.37, "tensor": [[-2.01, -0.71, 0.34], [-0.05, -3.94, 0.5], [0.14, -3.14, -1.16]]}, {"site": "O6", "mean": 0.01, "tensor": [[-0.73, 0.35, 1.23], [1.26, -1.05, 1.12], [2.42, -0.16, 1.8]]}, {"site": "O7", "mean": -2.44, "tensor": [[-2.3, 0.36, -0.46], [0.37, -2.5, 0.27], [0.35, 0.1, -2.53]]}, {"site": "O8", "mean": -2.46, "tensor": [[-2.06, -0.31, -0.21], [0.05, -2.53, -0.13], [0.21, 0.22, -2.78]]}, {"site": "O9", "mean": -2.18, "tensor": [[-2.11, -0.69, 0.31], [-0.04, -2.8, 0.39], [0.15, -0.3, -1.62]]}, {"site": "O10", "mean": -2.16, "tensor": [[-2.08, 0.71, -0.16], [0.32, -2.68, 0.2], [0.16, 0.26, -1.7]]}, {"site": "O11", "mean": -2.45, "tensor": [[-1.84, 0.15, -0.04], [0.76, -1.75, -1.24], [1.48, -1.65, -3.76]]}, {"site": "O12", "mean": -2.72, "tensor": [[-2.32, 0.32, -0.07], [0.11, -2.88, -0.42], [-0.15, -0.83, -2.95]]}, {"site": "O13", "mean": -2.42, "tensor": [[-2.31, -0.17, 0.2], [-0.14, -2.31, 0.16], [-0.24, 0.5, -2.64]]}]}, "ground_state": {"method": "r²SCAN", "program": "dft", "energy_above_hull_meV_per_atom": 59, "magnetic_order": "ferrimagnetic"}, "notes_on_the_results": {"notes": ["For one entry of the Born tensor of the site O6, PBEsol+U, on its own structure, gives 2.40 e and HSE06 gives −0.73 e. So large a difference is rare in our runs, and either calculation's Born charges may be far off, as may any figure that rests on them.", "Where the gap without exact exchange is narrow or closed, as it is here, HSE06's electronic permittivity can be far off.", "The remaining notes are on the crystal's structure and ground state.", "Without a U, the gap in r²SCAN of a compound with moments on an open d shell can be several times too narrow."]}, "run_times": {"this_property": ["HSE06 single point (23 atoms, 40 k-points, spin-polarised): 3.5 min on 16 vCPUs (Intel Xeon).", "HSE06 DFPT permittivity and Born charges with their ground state (23 atoms, 40 k-points, further k-points of its own for the field's response, spin-polarised): 18 min on 32 vCPUs (AMD EPYC).", "Together these used 11 vCPU-hours."]}}